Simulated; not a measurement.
{"formula": "Cs3Y3NpSe8", "space_group": "R-3m", "property": "Bader charges", "method": {"name": "r²SCAN+rVV10, with Bader's analysis of the density", "program": "our DFT code", "known_error": "In our tests on over 100 crystals, our DFT code's and VASP's mean charges of an element differed by 0.01 e in the median, and by about 0.3 e at most, in perchlorates, where our DFT code's match a calculation with all the electrons."}, "notes": ["Sites are numbered by element in the order of the structure's list, and are given only where an element's atoms differ by 0.05 e or more.", "A Bader charge is not an oxidation state: in a salt it's usually smaller, and in an alloy it also counts how the atoms share the space.", "Our own script averages the atoms' charges, and gives any maximum of the density on a bond between two like atoms of a non-metal or metalloid to those atoms.", "The values leave out spin–orbit coupling.", "The remaining notes are on the crystal's structure and ground state.", "A partly filled 5f shell has several states in r²SCAN, and a calculation can end in one that is up to 0.1 eV per atom above the lowest, with another gap and another ranking of the magnetic orders.", "The ground state's moments on neptunium are the spins alone, without the orbital moments that spin–orbit coupling brings. The real moments on neptunium, and their order, may be quite different, or they may vanish.", "r²SCAN puts the filled 5f levels of neptunium too high and the empty ones too low, so the real gap may be much wider than r²SCAN's.", "With spin–orbit coupling a gap in r²SCAN+rVV10 is usually too narrow, so it needn't be nearer the real one than the gap without.", "r²SCAN+rVV10 can choose the wrong magnetic order, or give one to a crystal that really has none."], "structure": {"cell": {"a": 8.339, "c": 25.317}, "sites": [["Cs", "9d", 0.5, 0, 0.5], ["Y", "9e", 0.5, 0, 0], ["Np", "3a", 0, 0, 0], ["Se", "6c", 0, 0, 0.2716], ["Se", "18h", 0.1649, 0.8351, 0.0614]], "relaxed_in": "r²SCAN+rVV10", "starting_structure": "a calculated one from the Alexandria database"}, "values": {"mean_charges_e": {"Cs": 0.79, "Y": 1.97, "Np": 1.92, "Se": -1.28}, "charges_of_unlike_sites_e": {"Se1": -1.37, "Se2": -1.25}, "mean_basin_volumes_Å3": {"Cs": 37.8, "Y": 15.3, "Np": 20.3, "Se": 38.5}}, "ground_state": {"method": "r²SCAN+rVV10", "program": "our DFT code", "energy_above_hull_meV_per_atom": 1, "magnetic_order": "ferromagnetic"}, "notes_on_the_results": {"notes": ["The basins leave out 4% of the cell, where the density is under 0.001 electrons per bohr³."]}, "run_times": {"this_property": ["Our DFT code, r²SCAN+rVV10 single point with Bader charges (15 atoms, 84 k-points, spin-polarised): 5.7 min on 16 vCPUs (Intel Xeon)."]}}